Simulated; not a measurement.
{"material": "amorphous Si₅₄La₄₀Ti₆ oxide", "nominal_atomic_percent": {"La": 14.29, "O": 64.29, "Si": 19.29, "Ti": 2.14}, "how_its_cells_were_made": "The learned potential PET-MAD-S 1.6 cooled 6 melts of about 98 atoms (starting temperature 3700 to 4200 K) at 82 to 93 K/ps, with its pressure corrected to DFT's, to 45% of their starting temperature, and then to 300 K in a few ps. VASP, in r²SCAN+rVV10 without spin, then relaxed each glass's atoms and volume at 0 K. Springs kept the hot anions from pairing. So fast a quench leaves more disorder than a real glass has, and the composition may really crystallise or unmix.", "cell": "Number 4 of 6. One cell's values scatter about the glass's.", "atoms_in_the_cell": {"La": 14, "O": 63, "Si": 19, "Ti": 2}, "structure": {"method": "A learned potential's quench, last relaxed in r²SCAN+rVV10 by our DFT code.", "cubic_cell_side_angstrom": 11.117, "positions_angstrom": {"La": [[4.91, 3.98, 9.27], [4.89, 9.13, 3.32], [1.19, 8.13, 1.68], [9.21, 3.2, 3.75], [7.93, 6.3, 6.4], [4.97, 6.02, 1.29], [6.81, 0.59, 8.59], [9.93, 6.42, 9.6], [0.36, 2.26, 9.64], [8.34, 10.28, 4.51], [9.76, 10.07, 10.38], [3.03, 11.01, 6.79], [0.73, 5.17, 6.45], [2.17, 3.61, 1.61]], "O": [[0.33, 3.49, 4.74], [8.86, 8.02, 0.11], [0.88, 8.97, 10.48], [9.44, 8.32, 6.02], [2.46, 2.17, 10.84], [9.85, 0.76, 8.62], [6.47, 8.7, 5.27], [3.78, 10.18, 10.27], [7.72, 6.84, 8.83], [1.5, 6.86, 9.09], [2.36, 9.21, 8.08], [4.5, 4.44, 5.19], [4.58, 1.54, 8.93], [1.91, 0.68, 8.78], [6.61, 7.59, 1.86], [0.72, 4.53, 9.7], [10.33, 9.66, 1.67], [1.02, 2.83, 7.16], [5.72, 2.22, 5.91], [2.67, 1.94, 2.96], [5.26, 10.35, 7.15], [7.64, 10.13, 2.15], [5.87, 1.07, 1.34], [10.9, 0.74, 0.47], [10.91, 8.51, 8.24], [5.64, 2.57, 3.39], [3.69, 8.17, 0.99], [2.91, 4.82, 8.24], [4.73, 3.49, 1.05], [9.68, 5.61, 4.9], [3.21, 5.18, 2.91], [8.24, 0.02, 6.74], [7.34, 3.27, 1.44], [7.23, 4.35, 5.06], [7.32, 9.46, 9.04], [7.83, 1.55, 4.42], [1.4, 1.06, 5.12], [9.22, 5.51, 2.38], [5.41, 7.91, 10.13], [3.84, 8.63, 5.85], [3.3, 10.81, 4.35], [8.91, 7.84, 3.42], [5.76, 7.76, 7.57], [0.28, 6.84, 3.34], [10.85, 10.46, 6.52], [6.49, 5.11, 10.82], [5.94, 11.08, 4.26], [4.97, 6.74, 3.82], [2.58, 8.36, 3.62], [9.11, 4.49, 11.04], [1.23, 10.88, 2.64], [6.05, 4.49, 7.34], [7.74, 0.15, 10.87], [9.97, 0.85, 3.09], [9.94, 5.59, 7.53], [1.07, 8.22, 5.9], [7.22, 2.83, 9.84], [5.63, 9.81, 0.81], [11.11, 6.11, 0.64], [2.72, 6.31, 5.29], [3.1, 5.35, 10.81], [10.09, 1.72, 6.05], [10.86, 3.59, 1.7]], "Si": [[10.84, 0.09, 1.98], [6.22, 1.52, 4.49], [5.83, 2.62, 1.79], [2.19, 0.63, 3.69], [7.54, 3.89, 11.01], [3.9, 5.64, 4.29], [5.4, 8.89, 6.47], [6.8, 10.93, 0.98], [4.56, 9.0, 11.02], [6.62, 8.01, 8.98], [9.75, 0.47, 7.04], [10.17, 4.93, 1.17], [5.89, 3.89, 5.85], [9.87, 6.51, 3.59], [2.5, 7.93, 5.14], [2.11, 5.37, 9.52], [1.33, 8.49, 9.01], [10.81, 8.83, 6.61], [0.51, 2.26, 5.76]], "Ti": [[8.19, 8.3, 1.75], [3.24, 0.83, 9.93]]}}, "density": {"method": "The volume that VASP's r²SCAN+rVV10 gave after the learned potential's quench.", "known_error": "It was 4% from the measured density (root mean square) in 45 oxide glasses and dense films.", "g_per_cm3": 4.33}, "thermal_conductivity": {"method": "Calculated by the harmonic theory of Allen and Feldman, in r²SCAN+rVV10 without spin, by our plane-wave PAW DFT code. That relaxed the cell's atoms again at its volume, to 0.003 eV/Å, and found its force constants by perturbation theory, at 500 eV and Γ. They were interpolated to 4×4×4 wavevectors, with the long-ranged forces of the Born charges. A mode's diffusivity sums its couplings to the others by the heat flux, and we gave that sum's delta function a Gaussian's standard deviation of 1.2 meV, which is four spacings of the lower half of the modes. The modes have Bose–Einstein statistics, and the structure is frozen at every temperature. Anharmonicity, the long free paths of sound waves, any electrons' heat and a film's interfaces are left out.", "known_error": "It usually reads low, and it failed its check on films. For about 55 bulk oxide glasses at room temperature, it gave a median 0.8 of the measured value, and 0.65 to 1.1 for eight in ten. About a quarter of those were measured as diffusivities, which we multiplied by our own heat capacities. For 19 oxide and nitride films the median was 0.8 too, but that range was 0.5 to 1.6, and it predicted the changes between one laboratory's films no better than assuming none. In–Zn and In–Ga–Zn oxides read 0.45 to 0.75, and no oxide of Hf or Zr could be checked. Other temperatures are nearly unchecked, and the cold values can be much lower still, as Si₃N₄'s was at 100 K.", "at_300_k_w_per_m_k": 0.65, "along_x_y_and_z_at_300_k_w_per_m_k": [0.628, 0.676, 0.647], "by_temperature_w_per_m_k": {"100 K": 0.364, "150 K": 0.477, "200 K": 0.555, "250 K": 0.61, "300 K": 0.65, "400 K": 0.706, "500 K": 0.74, "600 K": 0.762}}, "dielectric_response": {"method": "Perturbation theory in r²SCAN+rVV10 by our DFT code, on a shifted 2×2×2 mesh, with the ions' part from the harmonic modes at Γ. One soft mode can dominate that part in a cell.", "known_error": "These weren't themselves checked against measurements. In 356 oxide cells both constants were a median 2% above those of a method in VASP, whose static constant erred by about 25% against measured oxides. That one was 1.6 to 1.8 times too high for five of nine films with much La or Zr, and only 0.4 to 0.6 of the four highest measured constants, those of Nb₂O₅, SrTa₂O₆, LaLuO₃ and a bismuth borate.", "electronic_dielectric_constant": 3.21, "static_dielectric_constant": 13.8, "mean_born_charges_e": {"La": 4.07, "O": -2.01, "Si": 3.26, "Ti": 3.74}}, "run_times": ["r²SCAN+rVV10 relaxation, perturbation theory with a field and Allen–Feldman sums in our DFT code (98 atoms): 483 s on 16 vCPUs (AMD EPYC)."]}